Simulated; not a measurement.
{"formula": "Ti12Al3Ge", "space_group": "Pmmm", "property": "magnetic ground state among collinear orders", "method": {"name": "r²SCAN", "program": "dft", "known_error": "On metals with no moment on V to Ni or in an f shell in our tests, it told rightly whether a magnet has a net moment or is an antiferromagnet in 4 of 7, gave moments to 7 of 18 that have no magnetic order, and made weak magnets' moments several times too large. Its competing phases and elements may have used any of our builds. Put on one zero, their energies agreed within 0.13 meV per atom in nine of ten, but about one magnetic run in fifty ended in another state."}, "notes": ["The moments are spins alone, and a site's is that within a sphere whose radius is about 0.4 of its atom's shortest bond.", "A label such as Ti2 counts that element's sites, in the structure's order.", "The polarisation is averaged over about 0.1 eV.", "r²SCAN can give a metal moments that are too large, or that the real one lacks, and can choose the wrong order."], "caution": "Some of these results are doubtful; see the notes after them.", "values": {"magnetic_order": "ferrimagnetic", "kind_of_order_is_decided_in_this_method": false, "net_moment_μB_per_formula_unit": 0.71, "magnetisation_T": 0.031, "site_moments_μB": {"Ti2": 0.15, "Ti3": [0.66, -0.66], "Ti4": [0.34, -0.31], "Ti5": [0.67, -0.63], "Ge": [0.05, -0.05]}, "spin_polarisation_at_fermi_level_percent": 4, "list_of_orders": [{"order": "spins opposed in none of the Ti4–Ti4 pairs at 2.53 Å, all of the Ti3–Ti3 pairs at 2.57 Å and all of the Ti3–Ti4 pairs at 2.58 Å (0.3 to 0.7 μB on only 2/3 of the Ti)", "energy_meV_per_magnetic_atom": -8.4}, {"order": "spins opposed in all of the Ti4–Ti4 pairs at 2.53 Å, none of the Ti3–Ti3 pairs at 2.57 Å and all of the Ti3–Ti4 pairs at 2.58 Å (0.2 to 0.7 μB on only 2/3 of the Ti)", "energy_meV_per_magnetic_atom": -5.6}, {"order": "parallel spins (0.8 μB on Ti)", "energy_meV_per_magnetic_atom": 0}]}, "structure": {"cell": {"a": 5.129, "b": 5.099, "c": 10.171}, "sites": [["Ti", "2m", 0, 0.25, 0], ["Ti", "2n", 0, 0.251, 0.5], ["Ti", "2s", 0.5, 0, 0.1238], ["Ti", "2s", 0.5, 0, 0.3753], ["Ti", "4x", 0.2518, 0.5, 0.2529], ["Al", "1f", 0.5, 0.5, 0], ["Al", "2q", 0, 0, 0.2513], ["Ge", "1h", 0.5, 0.5, 0.5]], "relaxed_in": "r²SCAN", "starting_structure": "a calculated one from the Alexandria database"}, "ground_state": {"method": "r²SCAN", "program": "dft", "energy_above_hull_meV_per_atom": 62}, "notes_on_the_results": {"notes": ["By their coarse meshes of k-points, the list's energies can be several meV off.", "The magnetic order is undecided, since the lowest states are too close to rank with confidence. One of them has a net moment of 2.8 μB per formula unit, and the values are for another. Spins are opposed in all of the Ti3–Ti3 pairs at 2.52 Å and in none of the Ti4–Ti4 pairs at 2.54 Å.", "This is the lowest state found from 54 collinear starts. The list's distances and energies, per magnetic atom, are from rougher runs with fewer k-points, on the structure relaxed from parallel spins. The order that ends lowest has none of Ti4–Ti4 at 2.53 Å, none of Ti2–Ti2 at 2.53 Å, all of Ti3–Ti3 at 2.57 Å, all of Ti3–Ti4 at 2.58 Å and half of Ti2–Ti5 at 3.12 Å opposed. With the two compared states relaxed and with the full k-points, this state lies 10.8 meV per magnetic atom below parallel spins. The list leaves out further states, from +1.1 up. The atoms that count as magnetic here are 7/12 of the Ti."]}}